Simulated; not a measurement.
{"formula": "Rh2Pt6Sn", "space_group": "P4_2/mnm", "property": "orbital make-up of the electronic states", "method": {"name": "r²SCAN, with Löwdin's projections of the states", "program": "our DFT code", "known_error": "In our tests on 61 crystals, our DFT code and VASP agreed within 0.05 eV on a centre and 1 point on a share nine times in ten, but another choice of orbitals often changes a share by 10 to 60% of itself, and typically moves a centre by 0.1 eV, or by 0.3 for an early metal's d and 0.7 for a metal's p."}, "notes": ["Our DFT code projects the states on free atoms' orbitals, made orthogonal by Löwdin's method, and our own script averages over energy, so counts and shares are approximate.", "A shell's centre is the mean energy of the middle 80% of its filled states, over all its element's atoms, and its marks are the means around their 10% and 90% points. Its count includes its share of the bonds, so a formally empty shell has one too.", "Energies are from the Fermi level, and states are counted down to −12 eV, or −17 for Sn 5s and Sn 5p. A shell may have gaps between its marks, so its centre is a mean and needn't be a level. Weight in a distant band can pull a mark far out, and the centre too.", "Densities of states are of both spins, and are converged to about 5%, except beside narrow peaks and in dips. Those at the Fermi level are averaged over about 0.1 eV, so beside a steep edge they take in its tail.", "The rest of the states lies in shells that aren't named, such as most elements' outer s, or in no orbital, as between the atoms. Most metals' empty p shells aren't projected on, so their neighbours' counts and shares take in part of that weight.", "These states are calculated without spin–orbit coupling, which would split Pt 5d and Sn 5p."], "structure": {"cell": {"a": 8.372, "c": 3.938}, "sites": [["Rh", "4f", 0.3364, 0.3364, 0], ["Pt", "4g", 0.3315, 0.6685, 0], ["Pt", "8i", 0.0022, 0.3322, 0], ["Sn", "2a", 0, 0, 0]], "relaxed_in": "r²SCAN", "starting_structure": "a calculated one from the Alexandria database"}, "values": {"filled_shells": {"Rh 4d": {"electrons_per_atom": 8.3, "centre_eV": -2.46, "lower_mark_eV": -5.4, "upper_mark_eV": -0.5}, "Pt 5d": {"electrons_per_atom": 8.9, "centre_eV": -3.48, "lower_mark_eV": -6.0, "upper_mark_eV": -0.8}, "Sn 5s": {"electrons_per_atom": 1.3, "centre_eV": -9.06, "lower_mark_eV": -10.5, "upper_mark_eV": -3.6}, "Sn 5p": {"electrons_per_atom": 2.6, "centre_eV": -5.08, "lower_mark_eV": -7.4, "upper_mark_eV": -1.9}}, "states_at_the_fermi_level_per_eV_per_atom": 0.96, "mean_states_per_eV_per_atom_in_ranges_from_the_fermi_level": {"−1.5 to 0 eV": 1.23, "−0.3 to 0 eV": 1.01, "0 to 0.3 eV": 1.02, "0 to 1.5 eV": 0.54}, "shares_at_the_fermi_level_percent": {"Pt 5d": 60, "Rh 4d": 33, "Sn 5p": 1, "Sn 5s": 1, "the rest": 5}, "states_at_the_fermi_level_per_eV_per_atom_of_its_element": {"Rh 4d": 1.42, "Pt 5d": 0.87, "Sn 5s": 0.069, "Sn 5p": 0.11}}, "ground_state": {"method": "r²SCAN", "program": "our DFT code", "energy_above_hull_meV_per_atom": 25, "magnetic_order": "none"}, "notes_on_the_results": {"notes": ["Within 1.5 eV of the Fermi level the density of states, per eV and atom and averaged over about 0.1 eV, is highest (1.57) at −0.60 eV. Within 1.5 eV of the Fermi level it is lowest (0.22) at +1.40 eV."]}, "run_times": {"this_property": ["Our DFT code, r²SCAN single point with density of states (18 atoms, 225 k-points, 1,088-point k-mesh for the density of states): 62 s on 16 vCPUs (Intel Xeon)."]}}